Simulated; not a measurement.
{"formula": "Mg(HSeO3)2·4H2O", "space_group": "C2/c", "property": "phonon spectrum", "method": {"name": "harmonic phonons by finite displacements in r²SCAN+rVV10", "program": "The DFT code for the forces and phonopy 4.13 for the interpolation, with our own scripts for the force constants and sums", "known_error": "In our tests of r²SCAN on insulators without moments, the highest optical frequency at Γ, without any longitudinal shift, was typically 1.3% from the measured one (91 crystals) and the entropy at 298 K 1.2% (62), with nine in ten within about 6 and 4%, but one soft polar mode was 30% too low."}, "notes": ["The force constants are from frozen waves at 6 distinct wavevectors, on a superlattice that is at least 14 Å across.", "The LO–TO splitting is from Born charges and ε∞ found by perturbation theory with r²SCAN.", "The sums over the modes are given whether or not the crystal survives to each temperature, and leave out anharmonicity and thermal expansion.", "An instability between the calculated wavevectors could be missed, as could a weak one to a uniform strain.", "The Debye temperature is that of a Debye spectrum with the same mean frequency, and can lie far from the usual one, which rests on the sound waves.", "The dispersion's lines are in the reciprocal axes of the conventional cell, and run from Γ up to the wave that doubles the primitive cell. A point with * is interpolated, which is least sure for the lowest branches, and can make a real mode imaginary. At ζ = 0 the longitudinal modes have their shift for that direction. Only the lowest and the highest modes are listed, and … stands for the rest.", "Wavevectors q are in the reciprocal axes of the conventional cell.", "The remaining notes are on the crystal's structure and ground state.", "The gap in r²SCAN+rVV10 is typically 20 to 30% too narrow, by our tests."], "structure": {"cell": {"a": 14.54, "b": 7.403, "c": 10.939, "beta": 126.89}, "sites": [["Mg", "4e", 0, 0.0313, 0.25], ["H", "8f", 0.0596, 0.3809, 0.3328], ["H", "8f", 0.0618, 0.3195, 0.8316], ["H", "8f", 0.176, 0.4317, 0.064], ["H", "8f", 0.1792, 0.2291, 0.2272], ["H", "8f", 0.2323, 0.4878, 0.9834], ["Se", "8f", 0.1377, 0.135, 0.6131], ["O", "4e", 0, 0.3031, 0.25], ["O", "4e", 0, 0.7581, 0.25], ["O", "8f", 0.1129, 0.037, 0.1898], ["O", "8f", 0.1398, 0.0339, 0.4782], ["O", "8f", 0.1579, 0.4687, 0.9658], ["O", "8f", 0.2108, 0.3545, 0.2399]], "relaxed_in": "r²SCAN+rVV10", "starting_structure": "a calculated one from the Materials Project"}, "values": {"has_imaginary_modes": false, "highest_frequency_cm-1": 3525, "optical_frequencies_at_gamma_cm-1": [57, 58, 66, 68, 74, 77, 80, 82, 90, 100, 106, 112, 121, 121, 126, 128, 130, 137, 141, 147, 148, 165, 166, 170, 172, 189, 191, 194, 208, 218, 221, 227, 232, 239, 241, 257, 262, 263, 277, 282, 291, 292, 304, 307, 312, 326, 353, 359, 360, 370, 389, 397, 401, 434, 439, 444, 449, 468, 473, 481, 482, 520, 523, 582, 584, 604, 608, 612, 615, 621, 634, 634, 644, 650, 659, 693, 706, 723, 754, 763, 766, 769, 786, 804, 806, 820, 827, 832, 835, 843, 843, 846, 850, 850, 874, 879, 882, 887, 911, 919, 930, 930, 935, 1226, 1235, 1240, 1243, 1635, 1638, 1653, 1654, 1664, 1664, 1743, 1746, 2895, 2895, 2958, 2965, 3216, 3219, 3223, 3239, 3301, 3303, 3306, 3313, 3394, 3402, 3408, 3409, 3485, 3485, 3505, 3525], "frequencies_at_zone_boundary_cm-1": {"q = (0, 0, 1/2)": [33, 33, 41, 41, 68, 68, 78, 78, 82, 82, 98, 98, 108, 108, 111, 111, 119, 119, 128, 128, 135, 135, 139, 139, 157, 157, 181, 181, 197, 197, 203, 203, 219, 219, 223, 223, 250, 250, 252, 252, 269, 269, 275, 275, 306, 306, 316, 316, 346, 346, 361, 361, 378, 378, 413, 413, 430, 430, 442, 442, 475, 475, 486, 486, 521, 521, 584, 584, 608, 608, 614, 614, 630, 630, 638, 638, 653, 653, 696, 696, 737, 737, 774, 774, 788, 788, 803, 803, 823, 823, 838, 838, 840, 840, 857, 857, 867, 867, 886, 886, 891, 891, 923, 923, 939, 939, 1233, 1233, 1242, 1242, 1636, 1636, 1654, 1654, 1665, 1665, 1745, 1745, 2894, 2894, 2964, 2964, 3219, 3219, 3233, 3233, 3303, 3303, 3309, 3309, 3402, 3402, 3433, 3433, 3491, 3491, 3516, 3516], "q = (1/2, 1/2, 0)": [33, 40, 58, 61, 64, 70, 71, 76, 76, 87, 94, 96, 99, 106, 112, 114, 117, 125, 137, 138, 142, 143, 149, 150, 152, 161, 167, 169, 179, 190, 200, 206, 210, 220, 232, 232, 242, 256, 258, 262, 267, 268, 274, 302, 309, 312, 317, 333, 340, 347, 350, 360, 369, 388, 399, 400, 408, 435, 437, 442, 464, 474, 485, 486, 529, 532, 581, 584, 604, 609, 610, 618, 626, 632, 640, 642, 649, 659, 696, 704, 738, 750, 766, 767, 785, 798, 806, 811, 820, 828, 829, 833, 836, 846, 849, 850, 864, 872, 872, 887, 898, 899, 923, 928, 934, 936, 1235, 1236, 1238, 1238, 1638, 1641, 1652, 1653, 1664, 1665, 1743, 1744, 2928, 2938, 2942, 2962, 3215, 3224, 3235, 3244, 3300, 3303, 3310, 3330, 3394, 3405, 3412, 3419, 3484, 3491, 3509, 3515], "q = (1, 0, 1/2)": [35, 35, 54, 54, 73, 73, 74, 74, 84, 84, 90, 90, 101, 101, 109, 109, 125, 125, 131, 131, 145, 145, 154, 154, 164, 164, 173, 173, 180, 180, 199, 199, 229, 229, 239, 239, 245, 245, 254, 254, 263, 263, 276, 276, 298, 298, 308, 308, 348, 348, 358, 358, 373, 373, 415, 415, 429, 429, 446, 446, 481, 481, 488, 488, 525, 525, 581, 581, 606, 606, 614, 614, 627, 627, 640, 640, 655, 655, 701, 701, 736, 736, 769, 769, 782, 782, 803, 803, 824, 824, 833, 833, 843, 843, 844, 844, 876, 876, 893, 893, 897, 897, 922, 922, 937, 937, 1233, 1233, 1241, 1241, 1636, 1636, 1653, 1653, 1665, 1665, 1744, 1744, 2895, 2895, 2964, 2964, 3218, 3218, 3262, 3262, 3302, 3302, 3312, 3312, 3401, 3401, 3405, 3405, 3486, 3486, 3516, 3516], "q = (1, 0, 0)": [40, 45, 50, 51, 62, 70, 74, 76, 81, 86, 88, 91, 95, 116, 118, 119, 122, 125, 129, 134, 141, 144, 147, 154, 157, 168, 179, 181, 184, 186, 199, 203, 206, 231, 232, 233, 237, 252, 255, 258, 261, 261, 267, 285, 290, 298, 312, 314, 338, 341, 358, 358, 383, 385, 402, 423, 426, 436, 439, 443, 462, 489, 490, 499, 524, 525, 580, 582, 607, 609, 610, 619, 620, 633, 640, 646, 652, 657, 693, 701, 738, 742, 771, 771, 778, 784, 785, 818, 822, 829, 829, 831, 842, 844, 851, 854, 862, 866, 878, 894, 896, 900, 921, 935, 938, 939, 1228, 1237, 1237, 1245, 1635, 1638, 1651, 1654, 1662, 1668, 1744, 1745, 2894, 2895, 2949, 2979, 3219, 3222, 3229, 3278, 3301, 3305, 3306, 3307, 3400, 3405, 3414, 3429, 3483, 3496, 3507, 3516], "q = (1/2, 1/2, 1/2)": [46, 56, 58, 58, 66, 69, 74, 81, 82, 86, 91, 98, 99, 101, 106, 109, 118, 129, 133, 134, 135, 142, 145, 146, 155, 158, 172, 175, 185, 189, 191, 207, 218, 225, 229, 234, 241, 253, 255, 256, 265, 277, 290, 295, 302, 302, 323, 325, 336, 348, 366, 369, 374, 377, 397, 402, 418, 421, 438, 442, 472, 473, 482, 483, 530, 531, 581, 583, 607, 608, 611, 618, 624, 625, 642, 647, 651, 654, 697, 701, 735, 756, 766, 779, 786, 800, 801, 805, 826, 826, 828, 829, 841, 842, 847, 853, 866, 871, 887, 889, 895, 896, 921, 923, 934, 939, 1233, 1234, 1240, 1240, 1638, 1640, 1652, 1653, 1664, 1665, 1742, 1745, 2931, 2932, 2950, 2954, 3217, 3220, 3234, 3242, 3301, 3303, 3316, 3319, 3398, 3403, 3414, 3418, 3486, 3488, 3512, 3514]}, "dispersion_cm-1": {"(ζ, 0, 0)": {"ζ = 0": [0, 0, 0, 57, 58, 66, 69, 74, 77, 80, 85, 90, 100, 106, 112, 121, 124, "…", 3431, 3485, 3485, 3509, 3525], "ζ = 1/2*": [26, 33, 53, 55, 59, 62, 69, 76, 81, 83, 92, 93, 101, 102, 111, "…", 3422, 3484, 3490, 3513, 3518], "ζ = 1": [40, 45, 50, 51, 62, 70, 74, 76, 81, 86, 88, 91, 95, 116, 118, "…", 3429, 3483, 3496, 3507, 3516]}, "(0, ζ, 0)": {"ζ = 0": [0, 0, 0, 57, 58, 66, 69, 74, 77, 80, 82, 90, 100, 106, 112, 121, 123, "…", 3421, 3485, 3486, 3505, 3525], "ζ = 1/2*": [29, 45, 58, 66, 66, 69, 72, 73, 79, 82, 93, 95, 101, 101, 112, "…", 3416, 3484, 3490, 3509, 3516], "ζ = 1": [40, 45, 50, 51, 62, 70, 74, 76, 81, 86, 88, 91, 95, 116, 118, "…", 3429, 3483, 3496, 3507, 3516]}, "(0, 0, ζ)": {"ζ = 0": [0, 0, 0, 57, 58, 66, 69, 75, 77, 80, 83, 90, 100, 106, 112, 121, 121, "…", 3471, 3485, 3485, 3505, 3525], "ζ = 1/4*": [15, 23, 47, 54, 59, 62, 69, 78, 80, 86, 90, 90, 101, 106, 110, "…", 3455, 3487, 3493, 3507, 3523], "ζ = 1/2": [33, 33, 41, 41, 68, 68, 78, 78, 82, 82, 98, 98, 108, 108, 111, 111, 119, 119, 128, 128, 135, 135, 139, 139, 157, 157, 181, 181, 197, 197, "…", 3309, 3309, 3402, 3402, 3433, 3433, 3491, 3491, 3516, 3516]}}, "density_of_states": {"bin_width_cm-1": 200, "percent_of_modes": [22, 17, 10, 13, 14, 0, 3, 0, 6, 0, 0, 0, 0, 0, 3, 0, 6, 5]}, "mean_frequency_cm-1": 945, "mean_frequency_by_element_cm-1": {"Mg": 327, "H": 1671, "Se": 243, "O": 420}, "debye_temperature_of_the_mean_frequency_K": 1813, "widest_gap_cm-1": 1148, "branch_groups": [{"branches": 60, "range_cm-1": [0, 452], "kinetic_energy_percent": {"O": 72, "Se": 16}}, {"branches": 4, "range_cm-1": [462, 506], "kinetic_energy_percent": {"O": 75, "Se": 12}}, {"branches": 2, "range_cm-1": [520, 533], "kinetic_energy_percent": {"O": 47, "Mg": 45}}, {"branches": 2, "range_cm-1": [580, 589], "kinetic_energy_percent": {"H": 91}}, {"branches": 10, "range_cm-1": [604, 660], "kinetic_energy_percent": {"H": 61, "O": 32}}, {"branches": 2, "range_cm-1": [693, 709], "kinetic_energy_percent": {"H": 90}}, {"branches": 2, "range_cm-1": [723, 756], "kinetic_energy_percent": {"H": 85, "O": 13}}, {"branches": 24, "range_cm-1": [763, 941], "kinetic_energy_percent": {"H": 64, "O": 31}}, {"branches": 4, "range_cm-1": [1226, 1245], "kinetic_energy_percent": {"H": 94}}, {"branches": 2, "range_cm-1": [1635, 1643], "kinetic_energy_percent": {"H": 93}}, {"branches": 2, "range_cm-1": [1651, 1655], "kinetic_energy_percent": {"H": 93}}, {"branches": 2, "range_cm-1": [1662, 1668], "kinetic_energy_percent": {"H": 94}}, {"branches": 2, "range_cm-1": [1742, 1746], "kinetic_energy_percent": {"H": 95}}, {"branches": 4, "range_cm-1": [2894, 2979], "kinetic_energy_percent": {"H": 93}}, {"branches": 4, "range_cm-1": [3214, 3280], "kinetic_energy_percent": {"H": 94}}, {"branches": 4, "range_cm-1": [3300, 3335], "kinetic_energy_percent": {"H": 94}}, {"branches": 4, "range_cm-1": [3393, 3471], "kinetic_energy_percent": {"H": 94}}, {"branches": 2, "range_cm-1": [3482, 3496], "kinetic_energy_percent": {"H": 95}}, {"branches": 2, "range_cm-1": [3505, 3525], "kinetic_energy_percent": {"H": 94}}], "zero_point_energy_meV_per_atom": 175.7, "vibrational_free_energy_meV_per_atom": {"50 K": 175, "100 K": 174, "200 K": 166, "298 K": 154, "600 K": 91, "1000 K": -37}, "vibrational_entropy_J_per_K_mol_atoms": {"50 K": 1.5, "100 K": 4.4, "200 K": 9.8, "298 K": 14.5, "600 K": 25.4, "1000 K": 35.2}, "isochoric_heat_capacity_J_per_K_mol_atoms": {"50 K": 2.7, "100 K": 5.8, "200 K": 10.1, "298 K": 13.2, "600 K": 17.9, "1000 K": 20.5}, "isochoric_specific_heat_at_298_K_J_per_g_K": 0.858, "mean_on_site_force_constant_N_per_m": {"Mg": 181, "H": 243, "Se": 573, "O": 398}, "rms_displacement_along_one_axis_at_298_K_Å": {"Mg": 0.115, "H": 0.187, "Se": 0.126, "O": 0.154}, "rms_displacement_along_one_axis_at_0_K_Å": {"Mg": 0.055, "H": 0.136, "Se": 0.046, "O": 0.073}, "rms_displacement_by_axis_at_298_K_Å": {"Mg": {"a": 0.115, "b": 0.123, "c": 0.109}, "H": {"a": 0.193, "b": 0.191, "c": 0.192}, "Se": {"a": 0.125, "b": 0.13, "c": 0.114}, "O": {"a": 0.157, "b": 0.163, "c": 0.156}}}, "ground_state": {"method": "r²SCAN+rVV10", "program": "dft", "energy_above_hull_meV_per_atom": 0, "magnetic_order": "none"}, "notes_on_the_results": {"notes": ["The optical frequencies at Γ are without the shift of the longitudinal modes, which takes none above the highest.", "The zone's boundary is listed only where a wave doubles the cell. The softest mode there has 47% of its kinetic energy on O and 43% on Se, and moves the atoms mostly along b."]}, "run_times": {"this_property": ["r²SCAN+rVV10 single point, 317 runs: from 9 s (46 atoms, 32 k-points) to 56 s (92 atoms, 16 k-points) on 16 vCPUs, summing to 2.6 h.", "r²SCAN DFPT permittivity and Born charges with their ground state (46 atoms, 24 k-points, further k-points of its own for the field's response): 24 s on 16 vCPUs (Intel Xeon).", "phonopy, phonon spectrum and thermal properties from given force constants (46 atoms): 27 s on 4 vCPUs (AMD EPYC).", "phonopy, phonon density of states from given force constants (46 atoms): 11 s on 4 vCPUs (AMD EPYC).", "phonopy, phonon dispersion from given force constants (46 atoms): 3 s on 4 vCPUs (AMD EPYC).", "Together these used 42 vCPU-hours."]}}